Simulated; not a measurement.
{"title": "SnH₄(g) → SnH₃* + H*, at two top atoms that face each other across a trough (bare Si and bare Si) on otherwise H-covered Si(110)", "sort": "dissociative adsorption", "process": "epitaxy on Si from the vapour, or its doping, pretreatment or contamination", "equation": "SnH₄(g) → SnH₃* + H*", "surface": "H-covered Si(110): unreconstructed. Each dangling bond bears H, except at the reacting site. The site is two top atoms that face each other across a trough (Si and Si), which are bare. What it costs to uncover a site isn't counted. In the equation, * marks a group on the surface.", "molecules": ["stannane"], "series": [{"series": "dissociative adsorption, as the site changes (reaction: SnH₄(g) → SnH₃* + H*; crystal: Si; face: (110); cover of the other sites: H)", "what_changes": "the site", "here": "at two top atoms that face each other across a trough (bare Si and bare Si)"}, {"series": "dissociative adsorption, as the reaction changes (crystal: Si; face: (110); cover of the other sites: H; at two top atoms that face each other across a trough (bare Si and bare Si))", "what_changes": "the reaction", "here": "SnH₄(g) → SnH₃* + H*"}], "method": {"slab": "The slab has 5 atomic layers, and was built at the bulk's r²SCAN+rVV10 lattice constants. Its lowest layer is held, as is the underside's ending of H. The top's reconstruction and cover were chosen, and weren't tested against others. For this record DFT relaxed all but the 24 held atoms of the slab's 82 (Si₆₀H₂₂), in a periodic cell of 11.53 by 10.87 Å at 90° (1.25 nm²) that is 27.5 Å high.", "dft": "Plane-wave PAW DFT in our DFT code, with a cutoff of 510 eV (around which the plane waves fade out), a 2×2 mesh of k-points shifted from Γ by 0.5 and 0.5 of a step, Gaussian smearing of 0.02 eV and a dipole correction. Each gas is one molecule in a box, at the same cutoff. Structures were converged on r²SCAN+rVV10's own forces, to 0.03 eV/Å unless a doubt says otherwise, by our optimiser, in which a learned potential only chooses the next point. Each energy is then a single point with a search for lower electronic states, magnetic ones included. The values in HSE06-D3(BJ), rev-vdW-DF2 and RPBE are such single points on r²SCAN+rVV10's structures, and not those methods' own minima or saddles. RPBE has no dispersion term, so can put a state that dispersion binds, as it does a large adsorbed molecule, far too high.", "search": "Paths were searched with the potential PET-MAD (PET-MAD-S 1.6, learned from r²SCAN without spin), with D3(BJ) added. From 2 choices of reacting atoms it relaxed 80 poses with the bonds half made, tried to climb from 2 of them to saddles, and drove the bonds from 10 other starts, and found 9 paths, repeats included. One of the lowest paths was then tried in DFT. A lower path, or another reaction altogether, may exist. Any barrier between the gas and the path's start wasn't searched for in DFT.", "zero_point_terms": "They are harmonic, from the vibrations of 17 atoms at and around the reacting bonds, with all the others held. Each is for r²SCAN+rVV10's own states, and needn't suit a method whose value is between others."}, "known_errors": ["This sort of step missed our check against measurements. Against 3 measured activation energies of hydrides' and HCl's sticking on Si(001) and Ge(001), with zero-point terms added and the lowest of our mechanisms for each, r²SCAN+rVV10 was off by 0.33 eV on average (98% of their mean size), and too low in each. On the same structures the error was 0.26 eV (77%) in HSE06-D3(BJ), 0.21 eV (62%) in rev-vdW-DF2, 0.19 eV (57%) in RPBE. An apparent activation energy of sticking is only a rough measure of the saddle's energy from the gas.", "In 94 random steps of this kind, a second search with two to four times the tries found a path more than 0.1 eV lower, or one with no barrier, in 6, where barriers averaged 1.0 eV. Six slower ones hadn't ended, and neither search can find a mechanism that wasn't among its routes.", "On our structures, mostly of non-metals, VASP's single points repeated 133 of r²SCAN+rVV10's barriers to 0.008 eV on average (1% of their mean size), and 159 reaction energies to 0.012 eV (1%). A finer k-mesh moved such values by under 0.01 eV on average (under 1%), and by 0.17 eV at most.", "Energies are electronic ones, extrapolated to no smearing, with no zero-point, thermal or entropy terms and no spin–orbit coupling. They hold for this slab and coverage, and the slab's size wasn't varied for this case."], "reacting_bonds": {"site_and_mechanism": "SnH₃ goes to a surface Si atom and H to the other", "bonds_to_form": ["Sn83–Si8", "H84–Si5"], "bonds_to_break": ["Sn83–H84"]}, "outcome": "No barrier was found along this path. DFT followed it downhill to the reacted state. It starts 0.22 eV below the reactants apart, with the gas's nearest atom 2.9 Å from one of the surface's. That took a rough scan of the bonds' lengths out of a shallow minimum, which rose by no more than 0.03 eV.", "values": [{"quantity": "barrier from the path's start to its end", "definition": "No saddle was found, in r²SCAN+rVV10. The other methods didn't test that.", "eV": {"r²SCAN+rVV10": 0.0}}, {"quantity": "adsorption energy", "definition": "The energy of the path's start less that of the reactants apart. It's negative where the gas binds, before it reacts. Only places near the reacting sites were searched.", "eV": {"r²SCAN+rVV10": -0.22, "HSE06-D3(BJ)": -0.37, "rev-vdW-DF2": -0.21, "RPBE": 0.14}, "agreement": "The slab's 3 methods with dispersion agree on the sign, and span 0.16 eV, or 73% of r²SCAN+rVV10's value. RPBE, without dispersion, has the opposite sign to r²SCAN+rVV10.", "zero_point_term_to_add_eV": {"r²SCAN+rVV10": 0.01}}, {"quantity": "reaction energy", "definition": "The energy of the path's end less that of the reactants apart. It's negative where the step releases energy. The product is the minimum in which this path ends, and may not be the lowest.", "eV": {"r²SCAN+rVV10": -2.7, "HSE06-D3(BJ)": -2.88, "rev-vdW-DF2": -2.66, "RPBE": -2.11}, "agreement": "The slab's 3 methods with dispersion agree on the sign, and span 0.22 eV, or 8% of r²SCAN+rVV10's value. RPBE, without dispersion, has the same sign as r²SCAN+rVV10.", "zero_point_term_to_add_eV": {"r²SCAN+rVV10": 0.08}}], "states": {"about": "All of these are r²SCAN+rVV10's, unless a key names another method. An atom's number is its place in the cell, and a bonded neighbour is any atom within about 1.3 times the sum of the covalent radii, which at a saddle can be a mere contact. Energies count from the surface before the step, with any arriving gas far away. Stiff vibrations are the harmonic ones above 1300 cm⁻¹, of the atoms around the reacting bonds alone. Bader's charges are left out where their basins were doubtful, and on a slab with covalent bonds between like atoms, where their signs can mislead. Löwdin's are on another scale, and are too positive by the electrons that their orbitals miss, as their mean shows. Atoms' moments are Hirshfeld's. A slab's gap and edges are those of the whole thin slab at its k-points, surface states and underside included, so they aren't the material's own. Those points omit Γ, so they can overstate even the slab's gap, and serve only to compare states. Where a molecule has no bound empty level, its LUMO is a state of its box. The dipole is the whole cell's, and is positive where its positive end is on top.", "in_order": [{"state": "the surface before the step", "is": "a minimum", "stiff_vibrations_per_cm": [2148, 2149, 2152, 2157], "bonded_neighbours_Å": {"Si5": "Si2 2.33, Si17 2.33, Si3 2.33", "Si8": "Si11 2.33, Si20 2.33, Si10 2.33"}, "loewdin_charges_e": {"Si5": 0.02, "Si8": 0.02, "mean of all atoms": 0.04}, "moments_muB": {"cell": 0.0, "Si8": -0.57, "Si5": 0.57}, "gap_eV": {"r²SCAN+rVV10": 1.21, "HSE06-D3(BJ)": 1.55}, "band_edges_from_the_vacuum_eV": {"r²SCAN+rVV10": {"highest_filled": -5.09, "lowest_empty": -3.88}, "HSE06-D3(BJ)": {"highest_filled": -5.27, "lowest_empty": -3.73}}, "dipole_e_Å": -0.02}, {"state": "the arriving gas", "is": "a molecule of SnH₄", "lengths_Å": {"Sn83–H84": 1.7}, "stiff_vibrations_per_cm": [1944, 1950, 1950, 1950], "bonded_neighbours_Å": {"Sn83": "H84 1.70, H86 1.70, H87 1.71, H85 1.71", "H84": "Sn83 1.70"}, "loewdin_charges_e": {"Sn83": 0.6, "H84": -0.1, "mean of all atoms": 0.04}, "homo_lumo_gap_eV": {"r²SCAN+rVV10": 7.91, "HSE06-D3(BJ)": 8.1}}, {"state": "the path's start", "is": "a minimum", "energy_eV": -0.22, "lengths_Å": {"Sn83–Si8": 3.71, "H84–Si5": 3.09, "Sn83–H84": 1.71}, "stiff_vibrations_per_cm": [1891, 1916, 1927, 1930, 2146, 2149, 2151, 2157], "bonded_neighbours_Å": {"Si5": "Si2 2.33, Si17 2.33, Si3 2.33", "Si8": "Si20 2.32, Si11 2.33, Si10 2.33", "Sn83": "H85 1.71, H87 1.71, H84 1.71, H86 1.71", "H84": "Sn83 1.71"}, "loewdin_charges_e": {"Si5": 0.02, "Si8": 0.01, "Sn83": 0.56, "H84": -0.11, "mean of all atoms": 0.04}, "moments_muB": {"cell": 0.0, "Si5": 0.55, "Si8": -0.53}, "gap_eV": {"r²SCAN+rVV10": 1.14, "HSE06-D3(BJ)": 1.48}, "dipole_e_Å": -0.02}, {"state": "the path's end", "is": "a minimum", "energy_eV": -2.7, "lengths_Å": {"Sn83–Si8": 2.59, "H84–Si5": 1.49, "Sn83–H84": 3.22}, "stiff_vibrations_per_cm": [1894, 1902, 1932, 2143, 2145, 2148, 2153, 2164], "bonded_neighbours_Å": {"Si5": "H84 1.49, Si3 2.34, Si17 2.35, Si2 2.35", "Si8": "Si10 2.35, Si11 2.35, Si20 2.36, Sn83 2.59", "Sn83": "H86 1.71, H87 1.72, H85 1.72, Si8 2.59", "H84": "Si5 1.49"}, "loewdin_charges_e": {"Si5": 0.14, "Si8": -0.05, "Sn83": 0.47, "H84": -0.06, "mean of all atoms": 0.04}, "gap_eV": {"r²SCAN+rVV10": 2.05, "HSE06-D3(BJ)": 2.49}, "dipole_e_Å": -0.04}]}, "structures": {"about": "Positions in Å of the reacting groups and the atoms that hold them, with the vacuum along +z. The slab is periodic in its plane, so two bonded atoms may be printed a cell apart. The minima and saddles are r²SCAN+rVV10's.", "the path's start": "Si2 3.84 1.38 14.89; Si3 7.69 1.37 14.88; Si5 5.77 2.68 14.83; Si8 3.85 6.84 14.80; Si10 1.92 8.14 14.89; Si11 5.77 8.14 14.89; Si17 5.77 4.08 12.97; Si20 3.84 5.43 12.96; Sn83 4.17 5.55 18.27; H84 4.74 4.30 17.25; H85 2.55 5.94 17.89; H86 4.26 5.03 19.90; H87 5.16 6.94 18.08", "the path's end": "Si2 3.84 1.39 14.90; Si3 7.70 1.35 14.87; Si5 5.79 2.70 14.87; Si8 3.84 6.80 14.91; Si10 1.93 8.15 14.87; Si11 5.76 8.15 14.86; Si17 5.77 4.07 12.97; Si20 3.84 5.42 13.00; Sn83 3.88 5.81 17.30; H84 5.86 3.58 16.07; H85 2.57 6.50 18.16; H86 3.79 4.11 17.47; H87 5.34 6.33 18.05"}, "run_times": ["relaxations with the learned potential PET-MAD and D3(BJ) (82 atoms): 25 s on 8 vCPUs (AMD EPYC).", "r²SCAN+rVV10 relaxation in our DFT code, with the learned potential PET-MAD choosing the steps, 5 runs (82 atoms): 34 to 134 s each on 16 vCPUs (AMD EPYC).", "r²SCAN+rVV10 single point in our DFT code, with a search for lower electronic states, 7 runs (82 to 87 atoms): 125 to 208 s each on 16 vCPUs (AMD EPYC, Intel Xeon).", "search for the step's paths with the learned potential PET-MAD and D3(BJ) (87 atoms): 1,336 s on 16 vCPUs (AMD EPYC).", "r²SCAN+rVV10 relaxation of a molecule in our DFT code, with the learned potential PET-MAD choosing the steps (5 atoms): 16 s on 8 vCPUs (AMD EPYC).", "r²SCAN+rVV10 single point of a molecule in our DFT code, with a search for lower electronic states (5 atoms): 17 s on 8 vCPUs (AMD EPYC).", "r²SCAN+rVV10 search for saddles and their ends in our DFT code, with the learned potential PET-MAD choosing the steps (87 atoms): 1,062 s on 16 vCPUs (AMD EPYC).", "rev-vdW-DF2 single point of a molecule in our DFT code, with a search for lower electronic states (5 atoms): 12 s on 8 vCPUs (AMD EPYC).", "RPBE single point of a molecule in our DFT code, with a search for lower electronic states (5 atoms): 8 s on 8 vCPUs (AMD EPYC).", "HSE06-D3(BJ) single point of a molecule in our DFT code, with a search for lower electronic states (5 atoms): 15 s on 8 vCPUs (AMD EPYC).", "rev-vdW-DF2 single point in our DFT code, with a search for lower electronic states (82 atoms): 79 s on 16 vCPUs (AMD EPYC).", "RPBE single point in our DFT code, with a search for lower electronic states (82 atoms): 82 s on 16 vCPUs (AMD EPYC).", "HSE06-D3(BJ) single point in our DFT code, with a search for lower electronic states (82 atoms): 15 s on one H200.", "rev-vdW-DF2 single points on 2 structures in our DFT code, with a search for lower electronic states (87 atoms): 177 s on 16 vCPUs (AMD EPYC).", "RPBE single points on 2 structures in our DFT code, with a search for lower electronic states (87 atoms): 103 s on 16 vCPUs (AMD EPYC).", "HSE06-D3(BJ) single points on 2 structures in our DFT code, with a search for lower electronic states (87 atoms): 35 s on one H200.", "r²SCAN+rVV10 force constants by finite differences in our DFT code, 3 runs (82 to 87 atoms): 972 to 4,889 s each on 16 vCPUs (AMD EPYC).", "r²SCAN+rVV10 force constants by finite differences in our DFT code (5 atoms): 55 s on 8 vCPUs (AMD EPYC)."]}